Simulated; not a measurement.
{"formula": "SrPd2Ge2", "space_group": "I4/mmm", "property": "relaxed structure and formation energy", "method": {"name": "r²SCAN", "program": "dft", "known_error": "On alloys and other crystals with few anions or none in our tests, it missed measured formation enthalpies by 0.05 eV per atom and volumes by 1.5% on average."}, "notes": ["A learned potential took the relaxation's first steps, and DFT finished it. No distortion of lower symmetry was looked for, except any that an order of spins or orbitals brings, so the crystal may be unstable against one.", "The hull is built from a list of measured and predicted phases of these elements, in the same method. Most of those were relaxed by a learned potential and then loosely by DFT, which in a few left the potential's cell as it was.", "In our tests the cohesive energies of 22 transition metals missed by 0.4 eV per atom on average, and a compound carries its elements' errors in proportion.", "The states at the Fermi level are averaged over about 0.1 eV.", "Our list of phases has no other structure of this formula, so none was compared."], "structure": {"cell": {"a": 4.41, "c": 10.235}, "sites": [["Sr", "2a", 0, 0, 0], ["Pd", "4d", 0, 0.5, 0.25], ["Ge", "4e", 0, 0, 0.3701]], "relaxed_in": "r²SCAN", "before_relaxation": {"source": "a calculated one from the Materials Project", "space_group": "I4/mmm", "cell": {"a": 4.402, "c": 10.282}, "sites": [["Sr", "2a", 0, 0, 0], ["Pd", "4d", 0, 0.5, 0.25], ["Ge", "4e", 0, 0, 0.3703]]}}, "values": {"formation_energy_eV_per_atom": -0.731, "energy_above_hull_meV_per_atom": 0, "cohesive_energy_eV_per_atom": 4.28, "band_gap_eV": 0.0, "states_at_fermi_level_per_eV_per_atom": 0.53, "unenhanced_sommerfeld_coefficient_mJ_per_K2_per_mol_of_atoms": 1.26, "density_g_per_cm3": 7.44, "volume_Å3_per_atom": 19.91, "magnetic_order": "none", "dimensions_of_bonding": 3, "is_polar": false, "nearest_neighbours_Å": {"Pd–Ge": 2.52, "Sr–Pd": 3.38}, "neighbours": {"Sr": "8 Pd at 3.38 Å and 8 Ge at 3.39 Å [2 more Ge at 3.79 Å]", "Pd": "4 Ge at 2.52 Å, 4 Pd at 3.12 Å and 4 Sr at 3.38 Å", "Ge": "4 Pd at 2.52 Å, 1 Ge at 2.66 Å and 4 Sr at 3.39 Å [1 more Sr at 3.79 Å]"}, "lowest_mixture_of_other_formulas": [{"formula": "Sr2Pd5Ge4", "space_group": "Cmce", "share_of_atoms": 0.733, "formation_energy_eV_per_atom": -0.706, "structure_is_by_analogy": true}, {"formula": "Sr2Pd3Ge5", "space_group": "Ibam", "share_of_atoms": 0.167, "formation_energy_eV_per_atom": -0.644, "structure_is_from": "Alexandria"}, {"formula": "Sr2PdGe3", "space_group": "Fmmm", "share_of_atoms": 0.1, "formation_energy_eV_per_atom": -0.753, "structure_is_from": "Alexandria"}], "energy_above_that_mixture_meV_per_atom": -30}, "measured": ["The measured superconducting critical temperature is 3.04 K (quoted by Guo et al., arXiv:1512.06340, 2015).", "Measured: band gap 0 eV (ThCr2Si2 type, a metal, no gap)."], "notes_on_the_results": {"notes": ["The formation energy is relative to fcc Sr (ferromagnetic in r²SCAN, unlike the real metal; the moments lower it by about 8 meV per atom), fcc Pd (ferromagnetic in r²SCAN, unlike the real metal; the moments lower it by about 10 meV per atom) and diamond Ge.", "The relaxed crystal is itself among the listed phases, one from the Materials Project, and the Materials Project or the COD lists a sample in its space group.", "No lower state came from starting with parallel or opposed spins."]}, "run_times": {"relaxation_and_ground_state": ["r²SCAN single point, 13 runs: from 3 s (5 atoms, 400 k-points, light settings) to 70 s (10 atoms, 216 k-points, spin-polarised, light settings) on 4 vCPUs, summing to 5.3 min.", "r²SCAN relaxation, 2 runs (5 atoms, 5 steps): 29 s (400 k-points) and 54 s (864 k-points) on 4 vCPUs.", "r²SCAN single point with band energies (5 atoms, 512 k-points, bands at 199 k-points): 20 s on 4 vCPUs (AMD EPYC).", "Together these used 28 vCPU-minutes."]}}